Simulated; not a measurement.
{"formula": "ScPtAuIn", "space_group": "F-43m", "property": "relaxed structure and formation energy", "method": {"name": "r²SCAN", "program": "our DFT code", "known_error": "On alloys and other crystals with few anions or none in our tests, it missed measured formation enthalpies by 0.05 eV per atom and volumes by 1.5% on average. Its competing phases and elements may have used any of our builds. Put on one zero, their energies agreed within 0.13 meV per atom in nine of ten, but about one magnetic run in fifty ended in another state."}, "notes": ["A learned potential took the relaxation's first steps, and DFT finished it. No distortion of lower symmetry was looked for, except any that an order of spins or orbitals brings, so the crystal may be unstable against one.", "The values with spin–orbit coupling rest on a further run, with no atom moved. All the others leave it out. In our tests on six compounds, our DFT code and VASP differed by 0.01 eV per atom on average in the coupling's effect on the formation energy.", "The hull is built from a list of measured and predicted phases of these elements, in the same method. Most of those were relaxed by a learned potential and then loosely by DFT, which in a few left the potential's cell as it was.", "In our tests the cohesive energies of 22 transition metals missed by 0.4 eV per atom on average, and a compound carries its elements' errors in proportion.", "The states at the Fermi level are averaged over about 0.1 eV.", "The formation energy is relative to hcp Sc (ferromagnetic in r²SCAN, unlike the real metal; the moments lower that metal by about 40 meV per Sc atom), fcc Pt, fcc Au and tetragonal In.", "Our list of phases has no other structure of this formula, so none was compared."], "structure": {"cell": {"a": 6.642}, "sites": [["Sc", "4a", 0, 0, 0], ["Pt", "4c", 0.25, 0.25, 0.25], ["Au", "4d", 0.75, 0.75, 0.75], ["In", "4b", 0.5, 0.5, 0.5]], "relaxed_in": "r²SCAN", "before_relaxation": {"source": "a calculated one from the Open Quantum Materials Database", "space_group": "F-43m", "cell": {"a": 6.688}, "sites": [["Sc", "4a", 0, 0, 0], ["Pt", "4c", 0.25, 0.25, 0.25], ["Au", "4d", 0.75, 0.75, 0.75], ["In", "4b", 0.5, 0.5, 0.5]]}}, "values": {"formation_energy_eV_per_atom": -0.835, "energy_above_hull_meV_per_atom": 55, "cohesive_energy_eV_per_atom": 4.72, "band_gap_eV": 0.0, "states_at_fermi_level_per_eV_per_atom": 0.45, "unenhanced_sommerfeld_coefficient_mJ_per_K2_per_mol_of_atoms": 1.05, "density_g_per_cm3": 12.51, "volume_Å3_per_atom": 18.32, "magnetic_order": "none", "formation_energy_with_spin_orbit_eV_per_atom": -0.822, "band_gap_with_spin_orbit_eV": 0.0, "states_at_fermi_level_with_spin_orbit_per_eV_per_atom": 0.43, "dimensions_of_bonding": 3, "is_polar": false, "nearest_neighbours_Å": {"Pt–In": 2.88, "Sc–Au": 2.88, "Sc–Pt": 2.88}, "neighbours": {"Sc": "4 Pt at 2.88 Å, 4 Au at 2.88 Å and 6 In at 3.32 Å", "Pt": "4 In at 2.88 Å, 4 Sc at 2.88 Å and 6 Au at 3.32 Å", "Au": "4 Sc at 2.88 Å, 4 In at 2.88 Å and 6 Pt at 3.32 Å", "In": "4 Pt at 2.88 Å, 4 Au at 2.88 Å and 6 Sc at 3.32 Å"}, "lowest_mixture_of_other_formulas": [{"formula": "ScAu2", "space_group": "I4/mmm", "share_of_atoms": 0.375, "formation_energy_eV_per_atom": -0.874, "structure_is_from": "the Materials Project"}, {"formula": "ScPt2In", "space_group": "Pmma", "share_of_atoms": 0.25, "formation_energy_eV_per_atom": -1.022, "structure_is_from": "our own calculations"}, {"formula": "PtIn2", "space_group": "Fm-3m", "share_of_atoms": 0.188, "formation_energy_eV_per_atom": -0.608, "structure_is_from": "the Materials Project"}, {"formula": "ScPtIn", "space_group": "P-62m", "share_of_atoms": 0.188, "formation_energy_eV_per_atom": -1.027, "structure_is_from": "the Materials Project"}], "energy_above_that_mixture_meV_per_atom": 55}, "notes_on_the_results": {"notes": ["No lower state came from starting with parallel or opposed spins."]}, "run_times": {"relaxation_and_ground_state": ["The learned potential PET-MAD, first guess at the structure, which DFT may not use (4 atoms): 15 s on 4 vCPUs (AMD EPYC).", "Our DFT code, r²SCAN single point, 8 runs: from 4 s (4 atoms, 5×5×5 k-mesh, spin-polarised) to 17 s (8 atoms, 256 k-points, spin-polarised, light settings) on 4 vCPUs (AMD EPYC), summing to 66 s.", "Our DFT code, r²SCAN relaxation, 2 runs (4 atoms, 4 steps): 9 s (8×8×8 k-mesh) and 13 s (14×14×14 k-mesh) on 4 vCPUs (AMD EPYC).", "Our DFT code, r²SCAN single point with band energies (4 atoms, 9×9×9 k-mesh, bands at 108 k-points): 11 s on 4 vCPUs (AMD EPYC).", "Our DFT code, r²SCAN single point with density of states (4 atoms, 12×12×12 k-mesh): 12 s on 4 vCPUs (AMD EPYC).", "Our DFT code, r²SCAN+SOC single point with density of states (4 atoms, 12×12×12 k-mesh): 8 s on 16 vCPUs (AMD EPYC).", "Together these used 11 vCPU-minutes."]}}